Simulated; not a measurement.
{"formula": "ScMgIrSn", "space_group": "F-43m", "property": "effective masses", "method": {"name": "r²SCAN without spin–orbit coupling or phonons, as the bare bands' conductivity masses, averaged over each edge's carriers at 300 K", "program": "The DFT code and BoltzTraP2 26.3.1", "known_error": "In our tests against HSE06 with spin–orbit coupling, r²SCAN's mean masses were 8% off for the electrons of 12 semiconductors and 13% off for the holes of nine, which were mostly too light."}, "notes": ["The distance to the next band is the least at one k-point, among the states within 0.1 eV of the edge.", "Spin–orbit coupling on its heavy atoms can change the masses markedly.", "Coordinates of k are in the reciprocal axes of the conventional cell.", "The remaining notes are on the crystal's structure and ground state.", "In an intermetallic compound, boride, carbide or silicide of a transition metal, the gap in r²SCAN can be too wide as well as too narrow."], "structure": {"cell": {"a": 6.562}, "sites": [["Sc", "4a", 0, 0, 0], ["Mg", "4c", 0.25, 0.25, 0.25], ["Ir", "4d", 0.75, 0.75, 0.75], ["Sn", "4b", 0.5, 0.5, 0.5]], "relaxed_in": "r²SCAN", "starting_structure": "a calculated one from the Open Quantum Materials Database"}, "values": {"electron_mass_mₑ": 1.0, "electron_density_of_states_mass_mₑ": 3.9, "effective_density_of_conduction_states_at_300_K_per_cm3": 1.9e+20, "conduction_bottom_at": "L", "distance_to_the_next_conduction_band_eV": 1.09, "hole_mass_mₑ": 0.42, "hole_density_of_states_mass_mₑ": 2.8, "effective_density_of_valence_states_at_300_K_per_cm3": 1.2e+20, "valence_top_at": "near k = (0.29, 0.29, 0)", "distance_to_the_next_valence_band_eV": 0.4}, "ground_state": {"method": "r²SCAN", "program": "dft", "energy_above_hull_meV_per_atom": 102, "magnetic_order": "none"}, "run_times": {"this_property": ["r²SCAN single point with band energies, 7 runs (4 atoms, 7×7×7 k-mesh): from 6 s (bands at 1 k-point) to 16 s (bands at 320 k-points) on 4 vCPUs (AMD EPYC), summing to 78 s.", "BoltzTraP2, band interpolation and Boltzmann transport (4 atoms, 4 bands, 670 irreducible k-points): 37 s on 4 vCPUs (AMD EPYC).", "Together these used 7.7 vCPU-minutes."]}}